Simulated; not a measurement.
{"formula": "BaZn3V2O8(OH)2", "space_group": "R-3m", "property": "Bader charges", "method": {"name": "r²SCAN, with Bader's analysis of the density", "program": "our DFT code", "known_error": "In our tests on over 100 crystals, our DFT code's and VASP's mean charges of an element differed by 0.01 e in the median, and by about 0.3 e at most, in perchlorates, where our DFT code's match a calculation with all the electrons."}, "notes": ["Sites are numbered by element in the order of the structure's list, and are given only where an element's atoms differ by 0.05 e or more.", "A Bader charge is not an oxidation state: in a salt it's usually smaller, and in an alloy it also counts how the atoms share the space.", "Our own script averages the atoms' charges, and gives any maximum of the density on a bond between two like atoms of a non-metal or metalloid to those atoms.", "The remaining notes are on the crystal's structure and ground state.", "In our tests on thirteen oxides of pentavalent V, the gap in r²SCAN was from 13% narrower than the measured one to 30% wider, and more often wider."], "structure": {"cell": {"a": 5.941, "c": 20.941}, "sites": [["Ba", "3a", 0, 0, 0], ["Zn", "9d", 0.5, 0, 0.5], ["V", "6c", 0, 0, 0.4121], ["O", "6c", 0, 0, 0.2102], ["O", "6c", 0, 0, 0.3326], ["O", "18h", 0.1607, 0.8393, 0.562], ["H", "6c", 0, 0, 0.2577]], "relaxed_in": "r²SCAN", "starting_structure": "a measured one from the Crystallography Open Database"}, "values": {"mean_charges_e": {"Ba": 1.69, "Zn": 1.41, "V": 2.25, "O": -1.17, "H": 0.66}, "charges_of_unlike_sites_e": {"O1": -1.29, "O2": -1.07, "O3": -1.17}, "mean_basin_volumes_Å3": {"Ba": 25.5, "Zn": 8.6, "V": 7.5, "O": 14.4, "H": 1.3}}, "ground_state": {"method": "r²SCAN", "program": "our DFT code", "energy_above_hull_meV_per_atom": 0, "magnetic_order": "none"}, "run_times": {"this_property": ["Our DFT code, r²SCAN single point with Bader charges (18 atoms, 196 k-points): 22 s on 4 vCPUs (AMD EPYC)."]}}